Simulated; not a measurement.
{"formula": "HfO2", "space_group": "P4_2/mnm", "property": "point defect", "of": {"defect": "interstitial O"}, "method": {"name": "HSE06 supercell at one k-point, with the atoms held where r²SCAN left them after a search in PBEsol, and corrected for its size", "program": "VASP 6.6.1, with our DFT code for the band gap and the permittivities, and pydefect 0.10.1 for the correction"}, "notes": ["Charges from 0 to −2 were calculated, in a supercell of 72 atoms whose images lie 9.7 Å apart. There, at one mean-value k-point, away from Γ, VASP relaxed eleven defect structures with PBEsol, and then, with r²SCAN, the best at each charge that the defect held. A relaxation stops, often at its first step in the second functional, once it is predicted to gain under 4 meV more in the first or 8 meV in the second, and that gain is counted. One that runs out of steps may have up to 50 meV left. The size correction (after Kumagai and Oba) uses a static permittivity of 25 to 29 by axis.", "VASP then ran HSE06 on four of the defect's structures and on the perfect cell, with the atoms held. Those are the states that were stable in r²SCAN or might become so, and the hybrid hasn't tested any other charge. The valence-band top is the perfect cell's highest level, moved by r²SCAN's step from its k-point to the true top, and the gap of 5.6 eV is HSE06's by our DFT code. These values leave out spin–orbit coupling, which hardly changes the ground state's gap.", "Only the nearest neighbours are listed, so longer bonds may be left out.", "The remaining notes are on the crystal's structure and ground state.", "The gap in r²SCAN is typically 20 to 30% too narrow, by our tests."], "caution": "Some of these results are doubtful; see the notes after them.", "structure": {"cell": {"a": 4.838, "c": 3.22}, "sites": [["Hf", "2a", 0, 0, 0], ["O", "4f", 0.3051, 0.3051, 0]], "relaxed_in": "r²SCAN", "starting_structure": "a calculated one from the Materials Project"}, "values": {"host_band_gap_eV": 5.63, "stable_charges": null, "transition_levels": [{"charges": "0/-2", "above_valence_band_eV": 2.29, "below_conduction_band_eV": 3.34}]}, "ground_state": {"method": "r²SCAN", "program": "our DFT code", "energy_above_hull_meV_per_atom": 41, "magnetic_order": "none"}, "notes_on_the_results": {"notes": ["The study in r²SCAN has these doubts. A separate search, for the crystal's doping limits, found this defect lower, with a formation energy at the valence-band top of 12.33 eV at a charge of −3. So which charges are stable isn't settled, nor is any level or energy that this undercuts. The hybrid ran only on its structures, so a level beside a charge of −3 isn't settled here either.", "As the Fermi level rises through the gap, the defect's charge seems to go from 0 to −2. (0/−2) lies 2.29 eV above the valence-band top and 3.34 eV below the conduction-band bottom. It takes more than one electron at once (negative U), and there the charge −1 lies 0.47 eV higher. No positive state was found to be stable in the gap.", "Counting from the valence-band top, the study from r²SCAN's energies, in the same gap, has (0/−2) at 2.13 eV.", "At a charge of −2, it has 4 Hf at 2.20 to 2.24 Å and 4 O at 2.24 to 2.61 Å, and one O atom has moved 1.1 Å away from it. At a charge of 0, it has 1 O at 1.51 Å, and one O atom has moved 0.8 Å away from it.", "At a charge of 0, HSE06 leaves a force of 1.3 eV/Å, net of any in the perfect cell, on an atom, so that state might gain up to some tenths of an eV by relaxing.", "No run was made at a positive charge, since the search stops where PBEsol shows no level of the defect's own for more holes, so such a state isn't ruled out.", "HSE06 often makes so wide a gap too narrow, by a few tenths of an eV or, in the widest, by over 2 eV, so levels may lie further from one edge or both than is given, and one just inside the true gap may be missed.", "The remaining notes are on the crystal's structure and ground state.", "The crystal lies 41 meV per atom above another structure of this formula, a measured one (COD 1528988) in space group P2_1/c."], "on_the_method": {"known_error": "This sort of defect wasn't checked systematically, but donors' levels deeper than 0.1 eV were 0.3 eV from measured ones on average, and anion vacancies' 0.5 eV."}}, "run_times": {"this_property": ["Our DFT code, r²SCAN single point (6 atoms, 175 k-points): 6 s on 4 vCPUs (Intel Xeon).", "Our DFT code, HSE06 single point with band energies (6 atoms, 64 k-points, bands at 1 k-point): 12 s on 16 vCPUs (Intel Xeon).", "Our DFT code, r²SCAN single point with band energies (6 atoms, 250 k-points, bands at 4 k-points): 4 s on 4 vCPUs (Intel Xeon).", "Our DFT code, r²SCAN DFPT Γ-point phonons, permittivity and Born charges with their ground state (6 atoms, 175 k-points, further k-points of its own for the field's response): 26 s on 4 vCPUs (Intel Xeon).", "pydefect, finite-size charge corrections, 17 runs: 2 to 3 s each on 4 vCPUs (AMD EPYC), summing to 36 s.", "Its runs, timed or not, include those on the perfect crystal, and the semilocal search for the defect's structures."]}}